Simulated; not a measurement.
{"formula": "MnNi4Sn", "space_group": "C2/m", "property": "electric field gradients and quadrupole couplings", "method": {"name": "r²SCAN", "program": "our DFT code", "known_error": "In our tests on 74 crystals, none a known magnet or with a U, 83 quadrupole couplings lay typically 10% from the measured ones, but small ones can be far off, and in four salts with nearly degenerate d orbitals Fe's Mössbauer splittings were mostly 1.6 to 3 times too large."}, "notes": ["The gradients are for atoms at rest. Vzz is the tensor's principal value of largest size. A coupling is the size of eQVzz/h, for the isotope's tabulated quadrupole moment Q (Stone, IAEA, INDC(NDS)-0833, 2021). A site's number counts its element's sites in the structure's order.", "Spin–orbit coupling is left out, which can move the gradients at and beside Sn. In our tests it moved some heavy elements' by next to nothing, and Bi's in Bi₂Se₃ by over half.", "The gradients are those of the magnetic state, whose order, uneven filling of the orbitals or slight distortion can give a site a gradient or an asymmetry that the structure's symmetry forbids. Where it makes a site's atoms differ, the largest is given. An NQR line leaves out the hyperfine field of that order, which would split it.", "The remaining notes are on the crystal's structure and ground state.", "r²SCAN can give a metal moments that are too large, or that the real one lacks, and can choose the wrong order."], "caution": "Some of these results are doubtful; see the notes after them.", "structure": {"cell": {"a": 8.216, "b": 3.516, "c": 5.459, "beta": 108.52}, "sites": [["Mn", "2a", 0, 0, 0], ["Ni", "4i", 0.3293, 0, 0.151], ["Ni", "4i", 0.3334, 0, 0.6831], ["Sn", "2c", 0, 0, 0.5]], "relaxed_in": "r²SCAN", "starting_structure": "a calculated one from the Alexandria database"}, "values": {"sites": {"Mn": {"Vzz_1e21_V_per_m2": 2.5, "asymmetry": 0.75, "Vzz_axis": "towards a neighbouring Sn", "isotope": "55Mn", "quadrupole_coupling_size_MHz": 20.0, "highest_NQR_line_MHz": 5.5}, "Ni1": {"Vzz_1e21_V_per_m2": -1.22, "asymmetry": 0.97, "isotope": "61Ni", "quadrupole_coupling_size_MHz": 4.78, "highest_NQR_line_MHz": 2.74}, "Ni2": {"Vzz_1e21_V_per_m2": 1.27, "asymmetry": 0.06, "isotope": "61Ni", "quadrupole_coupling_size_MHz": 4.98, "highest_NQR_line_MHz": 2.49}, "Sn": {"Vzz_1e21_V_per_m2": 4.98, "asymmetry": 0.98}}}, "ground_state": {"method": "r²SCAN", "program": "our DFT code", "energy_above_hull_meV_per_atom": 96, "magnetic_order": "antiferromagnetic"}, "notes_on_the_results": {"notes": ["By Löwdin's projections, Mn's d orbitals hold 5.65 electrons, and dxy + dx²−y² − (dxz + dyz)/2 − dz² is +0.01, with z along the axis of Vzz. These counts move charge from anions to cations, so they compare only between sites with like neighbours, and to about 0.03 electron. A positive imbalance makes Vzz more positive, but uneven p orbitals, which aren't counted, often outweigh it.", "The gradient at Ni1 and Ni2 is less sure than the known error says. In our repeats of gradients over 0.3 × 10²¹ V/m² that passed our other checks, our DFT code's and VASP's sizes differed by over a quarter at 17 of 48 sites of Ni and 12 of 44 of Ir, against 4% of all others.", "At Ni1, Ni2 and Sn, a coarser mesh of k-points may change the gradient by up to a quarter, or by 0.04 × 10²¹ V/m² where it is small.", "Where the asymmetry is near 1, Vzz's sign and axis say little."]}, "run_times": {"this_property": ["Our DFT code, r²SCAN single point with electric field gradients, 2 runs (12 atoms, spin-polarised): 1.8 min (560 k-points) and 4.3 min (1,248 k-points) on 16 vCPUs (Intel Xeon).", "Our DFT code, r²SCAN single point (12 atoms, 560 k-points, spin-polarised): 2.3 min on 16 vCPUs (Intel Xeon).", "Together these used 2.3 vCPU-hours."]}}